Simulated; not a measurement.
{"material": "R-3c Ni₃C(10-14) on Fm-3m TaC(100)", "family": "joints between two conductors", "design": {"substrate": "TaC", "film": "Ni3C", "fit": 1}, "method": "One abrupt interface between two stoichiometric slabs in vacuum, at 0 K, with the film strained to the substrate. Indices are on the axes of each space group's standard setting. Each crystal was relaxed beforehand in r²SCAN+rVV10 in VASP. The learned potential PET-MAD ranked its faces and endings, and with D3 chose the arrangement, and but for magnetic metals and some other magnets set the film's thinning and inner displacements and each slab's far face, which DFT holds as they are. r²SCAN+rVV10 in our DFT code (PAW, 480 eV, dipole correction) relaxed up to 6 Å on each side of the interface, and the same atoms of each slab alone, for up to three pairs of endings. The values are those of the pair with the highest work of separation less the cost of its two cuts, which is the potential's less what the bare slabs gain in DFT.", "check_against_measurements": {"summary": "The works were compared with published values for 30 pairs. The 6 pairs of solid elements, whose values rest on estimated surface energies, were 0.27 J/m² off (root mean square), but the 24 of a metal on a carbide, nitride or boride, mostly measured as liquid drops and then raised by 28% (the median by which the solid metals' calculated surface energies exceed their liquids' measured surface tensions), were 1.3 J/m² too high on average, and their differences hardly beat predicting none (1.15 against 1.26 J/m²). The work functions of 41 faces, nearly all of elements, were 0.31 eV off, and 0.11 eV too low on average. Works between other compounds, and the distance, are unchecked. About a fifth of the library was added after this comparison: most of its magnets, ordered alloys and semimetals, every crystal of over 24 atoms, and those with Pr, Nd or a noble gas.", "properties": {"work of separation": {"bar": "missed, with an error in a change of 1.18 J/m², against a bar of 0.45 and 1.44 for predicting no change", "least_change_taken_as_resolved": "1.45 J/m²"}, "contact potential": {"bar": "missed, with an error in a change of 0.41 eV, against a bar of 0.30 and 0.82 for predicting no change", "least_change_taken_as_resolved": "0.45 eV"}}}, "warnings": ["Nothing tests how far the two crystals would react in time, or whether this interface could be grown. Other faces, endings or oxygen contents can give very different values."], "caution": "Some of these results are doubtful; see the notes after them.", "substrate": {"formula": "TaC", "space_group": "Fm-3m", "lattice_lengths_A": [4.455, 4.455, 4.455], "face": "(100)", "cells_in_the_ending": 1, "outer_planes_before_relaxing": "TaC, TaC at 2.2 Å", "on_the_relaxed_bare_face": "each element's outermost atom lies at a depth of 0.0 Å for C and 0.2 Å for Ta", "bare_work_function_eV": 3.59}, "film": {"formula": "Ni3C", "space_group": "R-3c", "lattice_lengths_A": [4.548, 4.548, 12.779], "face": "(10-14)", "cells_in_the_ending": 1, "outer_planes_before_relaxing": "Ni₂, Ni₂ at 0.9 Å, Ni₂C₂ at 1.7 Å, Ni₂ at 2.5 Å", "on_the_relaxed_bare_face": "each element's outermost atom lies at a depth of 0.0 Å for Ni and 1.4 Å for C", "note": "The lattice lengths are the unstrained crystal's, and the bare levels the strained film's.", "bare_work_function_eV": 4.38}, "fit": "2 cells of Ni₃C(10-14) on 6 of TaC(100), with [1-210] along [001], in 59.5 Å² and 152 atoms; the film is strained by −1.2% and −2.0% in the plane and +2.0% along its normal", "values": {"work_of_separation_J_per_m2": 3.54, "shortest_distance_across_A": 1.85, "contact_potential_eV": 0.78}, "standard_errors": {}, "definitions": {"work_of_separation_J_per_m2": "The energy to part the interface into two relaxed slabs, with the film still strained.", "shortest_distance_across_A": "The shortest distance between an atom of the substrate and one of the film.", "contact_potential_eV": "The film's work function less the substrate's, on the bare faces that join."}, "search": ["the learned potential PET-MAD, with D3's dispersion, relaxed 30 placings of 3 pairs of endings, and has a work of separation of 3.66 J/m² for this one", "TaC ends, before relaxing and in one cell of its face, in TaC, TaC at 2.2 Å", "Ni₃C ends, before relaxing and in one cell of its face, in Ni₂, Ni₂ at 0.9 Å, Ni₂C₂ at 1.7 Å, Ni₂ at 2.5 Å"], "other_endings": ["in the same DFT with Ni₃C ending in Ni₂, Ni₂C₂ at 0.8 Å, Ni₂ at 1.6 Å, Ni₂ at 2.5 Å, which ranks 0.52 J/m² behind: contact potential +1.15 eV and work of separation 2.82 J/m², with a bare work function of 4.74 eV for Ni₃C and Ni–C nearest across (its joined cell's furthest atom, of Ni, moved 0.74 Å)", "in the same DFT with Ni₃C ending in Ni₂C₂, Ni₂ at 0.8 Å, Ni₂ at 1.7 Å, Ni₂C₂ at 2.5 Å, which ranks 0.92 J/m² behind: contact potential +1.88 eV and work of separation 2.61 J/m², with a bare work function of 5.47 eV for Ni₃C and C–C nearest across (its joined cell's furthest atom, of Ni, moved 1.71 Å; less sure, for a rearranged joined cell and the start of a reaction or of mixing)"], "bonding": "shortest distance across 1.85 Å (Ni–C, the film's atom first); contacts within 1.17 times their covalent radii and 0.7 Å of both atoms' shortest: Ni–C 10.1 per nm² at 1.85–2.00 Å, Ni–Ta 11.8 per nm² at 2.49–3.26 Å", "structure": {"cell_A": [[3.15, 3.15, 0.0], [-9.451, 9.451, 0.0], [0.0, 0.0, 38.4]], "symbols": "Ta C Ta C Ta C Ta C Ta C Ta C Ta C Ta C Ta C Ta C Ta C Ta C Ta C Ta C Ta C Ta C Ta C Ta C Ta C Ta C Ta C Ta C Ta C Ta C Ta C Ta C Ta C Ta C Ta C Ta C Ta C Ta C Ta C Ta C Ta C Ta C Ni Ni C C Ni Ni Ni Ni Ni Ni C C Ni Ni Ni Ni Ni Ni C C Ni Ni Ni Ni Ni Ni C C Ni Ni Ni Ni Ni Ni C C Ni Ni Ni Ni Ni Ni C C Ni Ni Ni Ni Ni Ni C C Ni Ni Ni Ni Ni Ni C C Ni Ni Ni Ni Ni Ni C C Ni Ni Ni Ni Ni Ni C C Ni Ni Ni Ni", "substrate_atoms": 72, "positions_from_the_learned_potential_A": [[-4.72, 7.88, 7.12], [-6.3, 9.45, 6.9], [-6.3, 6.3, 9.26], [-4.72, 7.88, 9.18], [-4.73, 7.88, 11.43], [-3.15, 6.3, 11.43], [-6.3, 6.32, 13.64], [-4.72, 7.89, 13.66], [-4.7, 7.9, 15.89], [-6.28, 6.34, 15.89], [-6.23, 6.34, 18.03], [-4.67, 7.9, 18.09], [-7.87, 7.88, 7.12], [-9.45, 9.45, 6.9], [-6.3, 9.45, 9.26], [-7.88, 7.88, 9.18], [-7.88, 7.88, 11.43], [-3.15, 9.45, 11.43], [-6.29, 9.46, 13.66], [-7.87, 7.88, 13.68], [-7.87, 7.9, 15.93], [-6.28, 9.46, 15.98], [-6.27, 9.49, 18.18], [-7.85, 7.92, 18.18], [-1.57, 4.73, 7.12], [-3.15, 6.3, 6.9], [-3.15, 3.15, 9.26], [-1.57, 4.73, 9.18], [-1.58, 4.73, 11.43], [-0.0, 3.15, 11.43], [-0.01, 6.3, 13.62], [-1.59, 4.72, 13.64], [-1.62, 4.7, 15.84], [-0.04, 6.27, 15.84], [-0.05, 6.21, 17.96], [-1.61, 4.66, 18.08], [-4.72, 4.73, 7.12], [-6.3, 6.3, 6.9], [-3.15, 6.3, 9.26], [-4.72, 4.73, 9.18], [-1.58, 7.88, 11.43], [-0.0, 6.3, 11.43], [-3.16, 6.31, 13.64], [-1.58, 7.88, 13.63], [-1.58, 7.88, 15.83], [-3.15, 6.3, 15.91], [-3.12, 6.27, 18.13], [-4.71, 4.72, 17.98], [-7.87, 11.03, 7.12], [0.0, 3.15, 6.9], [-9.45, 9.45, 9.26], [-7.88, 11.03, 9.18], [1.58, 1.58, 11.43], [-6.3, 9.45, 11.43], [-6.29, 12.59, 13.63], [-7.87, 11.02, 13.67], [-7.86, 11.0, 15.89], [-6.31, 12.6, 15.88], [3.09, 3.2, 18.01], [1.56, 1.58, 18.15], [-1.57, 1.58, 7.12], [-3.15, 3.15, 6.9], [0.0, 3.15, 9.26], [-1.57, 1.58, 9.18], [1.58, 4.73, 11.43], [3.15, 3.15, 11.43], [-0.01, 3.14, 13.64], [1.57, 4.72, 13.63], [1.56, 4.7, 15.81], [-0.02, 3.12, 15.89], [-0.03, 3.1, 18.03], [1.52, 4.69, 18.0], [-5.91, 12.2, 31.36], [-4.52, 8.86, 31.36], [1.89, 3.49, 31.5], [-5.26, 10.52, 31.5], [-6.79, 9.97, 30.67], [-0.72, 1.87, 30.67], [1.59, 2.67, 29.86], [-7.6, 7.66, 29.86], [-5.3, 8.59, 28.96], [-8.79, 9.82, 28.96], [-7.04, 9.2, 28.99], [0.05, 2.12, 28.99], [-1.51, 1.55, 28.15], [-6.47, 10.76, 28.15], [-7.29, 8.43, 27.3], [0.82, 2.37, 27.3], [-0.02, 0.16, 26.47], [-5.09, 9.27, 26.47], [1.38, 3.93, 26.47], [-5.7, 11.02, 26.47], [-7.26, 10.43, 25.63], [-1.18, 2.32, 25.63], [1.13, 3.14, 24.77], [-4.97, 11.27, 24.79], [-5.83, 9.06, 23.95], [0.15, 0.84, 23.96], [-7.57, 9.67, 23.93], [-0.37, 2.59, 23.85], [-3.64, 9.89, 23.19], [-7.14, 11.22, 23.0], [-7.9, 8.75, 22.33], [0.03, 3.0, 21.99], [-0.47, 0.6, 21.5], [-5.8, 9.66, 21.27], [-1.78, 2.73, 21.34], [-6.33, 11.46, 21.34], [1.71, 1.73, 20.09], [-6.39, 7.33, 20.56], [1.36, 4.71, 19.86], [-8.27, 8.58, 19.94], [-1.19, 7.47, 31.36], [0.2, 4.14, 31.36], [-2.84, 8.21, 31.5], [-0.53, 5.79, 31.5], [-2.07, 5.25, 30.67], [-5.45, 6.6, 30.67], [-3.14, 7.4, 29.86], [-2.87, 2.94, 29.86], [-0.57, 3.86, 28.96], [-4.06, 5.1, 28.96], [-2.32, 4.48, 28.99], [-4.68, 6.84, 28.99], [-6.24, 6.27, 28.15], [-1.75, 6.04, 28.15], [-2.57, 3.71, 27.3], [-3.91, 7.1, 27.3], [-4.75, 4.88, 26.47], [-0.36, 4.55, 26.47], [-3.34, 8.65, 26.47], [-0.98, 6.29, 26.47], [-2.53, 5.71, 25.63], [-5.91, 7.05, 25.63], [-3.61, 7.89, 24.79], [-3.3, 3.39, 24.79], [-0.97, 4.34, 23.96], [-4.48, 5.57, 24.02], [-2.73, 4.94, 23.96], [-5.19, 7.3, 23.97], [-1.92, 1.96, 23.06], [-2.13, 6.52, 23.2], [-2.87, 4.24, 22.23], [-4.45, 7.57, 22.33], [-5.35, 5.42, 21.72], [-0.5, 5.35, 21.36], [-3.99, 9.15, 21.5], [-1.46, 6.89, 21.5], [-3.03, 6.2, 20.81], [-1.83, 4.03, 19.93], [-4.23, 8.13, 19.92], [-4.43, 4.47, 19.79]], "relaxed_positions_A": [[-4.72, 7.88, 7.12], [-6.3, 9.45, 6.9], [-6.3, 6.3, 9.26], [-4.72, 7.88, 9.18], [-4.73, 7.88, 11.43], [-3.15, 6.3, 11.43], [-6.3, 6.31, 13.7], [-4.72, 7.88, 13.66], [-4.71, 7.9, 15.91], [-6.29, 6.32, 15.94], [-6.24, 6.33, 18.09], [-4.68, 7.89, 18.13], [-7.87, 7.88, 7.12], [-9.45, 9.45, 6.9], [-6.3, 9.45, 9.26], [-7.88, 7.88, 9.18], [-7.88, 7.88, 11.43], [-3.15, 9.45, 11.43], [-6.29, 9.45, 13.71], [-7.87, 7.88, 13.68], [-7.86, 7.89, 15.93], [-6.29, 9.46, 15.99], [-6.28, 9.47, 18.19], [-7.86, 7.9, 18.15], [-1.57, 4.73, 7.12], [-3.15, 6.3, 6.9], [-3.15, 3.15, 9.26], [-1.57, 4.73, 9.18], [-1.58, 4.73, 11.43], [0.0, 3.15, 11.43], [-0.01, 6.3, 13.68], [-1.58, 4.72, 13.64], [-1.6, 4.71, 15.86], [-0.02, 6.29, 15.88], [-0.04, 6.24, 18.0], [-1.59, 4.69, 18.11], [-4.72, 4.73, 7.12], [-6.3, 6.3, 6.9], [-3.15, 6.3, 9.26], [-4.72, 4.73, 9.18], [-1.58, 7.88, 11.43], [0.0, 6.3, 11.43], [-3.16, 6.31, 13.68], [-1.58, 7.88, 13.64], [-1.58, 7.88, 15.88], [-3.15, 6.3, 15.93], [-3.13, 6.28, 18.14], [-4.71, 4.73, 18.02], [-7.87, 11.03, 7.12], [0.0, 3.15, 6.9], [-9.45, 9.45, 9.26], [-7.88, 11.03, 9.18], [1.58, 1.58, 11.43], [-6.3, 9.45, 11.43], [-6.29, 12.59, 13.69], [-7.87, 11.02, 13.67], [-7.86, 11.01, 15.91], [-6.3, 12.6, 15.93], [3.1, 3.21, 18.07], [1.55, 1.59, 18.15], [-1.57, 1.58, 7.12], [-3.15, 3.15, 6.9], [0.0, 3.15, 9.26], [-1.57, 1.58, 9.18], [1.58, 4.73, 11.43], [3.15, 3.15, 11.43], [-0.0, 3.14, 13.69], [1.58, 4.72, 13.65], [1.56, 4.71, 15.87], [-0.01, 3.14, 15.92], [-0.02, 3.13, 18.06], [1.54, 4.7, 18.05], [-5.92, 12.2, 31.4], [-4.53, 8.87, 31.4], [1.88, 3.49, 31.54], [-5.26, 10.52, 31.54], [-6.8, 9.98, 30.71], [-0.73, 1.88, 30.71], [1.58, 2.68, 29.9], [-7.6, 7.67, 29.9], [-5.3, 8.59, 29.0], [-8.79, 9.83, 29.0], [-7.05, 9.21, 29.03], [0.04, 2.12, 29.03], [-1.52, 1.55, 28.19], [-6.48, 10.77, 28.19], [-7.3, 8.44, 27.34], [0.81, 2.37, 27.34], [-0.03, 0.16, 26.51], [-5.09, 9.28, 26.51], [1.38, 3.93, 26.51], [-5.71, 11.02, 26.51], [-7.26, 10.44, 25.67], [-1.19, 2.33, 25.67], [1.13, 3.14, 24.81], [-4.99, 11.27, 24.82], [-5.84, 9.04, 24.0], [0.15, 0.83, 24.0], [-7.57, 9.67, 23.97], [-0.36, 2.6, 23.88], [-3.66, 9.88, 23.24], [-7.14, 11.2, 23.03], [-7.89, 8.75, 22.36], [0.03, 2.97, 22.0], [-0.47, 0.57, 21.52], [-5.79, 9.63, 21.35], [-1.79, 2.72, 21.38], [-6.31, 11.44, 21.38], [1.77, 1.68, 20.09], [-6.35, 7.29, 20.62], [1.34, 4.7, 19.91], [-8.24, 8.49, 19.96], [-1.19, 7.48, 31.4], [0.2, 4.14, 31.4], [-2.85, 8.22, 31.54], [-0.54, 5.8, 31.54], [-2.07, 5.25, 30.71], [-5.45, 6.6, 30.71], [-3.14, 7.4, 29.9], [-2.88, 2.94, 29.9], [-0.58, 3.87, 29.0], [-4.07, 5.1, 29.0], [-2.32, 4.48, 29.03], [-4.68, 6.85, 29.03], [-6.24, 6.28, 28.19], [-1.75, 6.04, 28.19], [-2.57, 3.71, 27.34], [-3.92, 7.1, 27.34], [-4.75, 4.89, 26.51], [-0.37, 4.55, 26.51], [-3.35, 8.66, 26.51], [-0.98, 6.3, 26.51], [-2.54, 5.71, 25.67], [-5.91, 7.05, 25.67], [-3.61, 7.88, 24.83], [-3.3, 3.39, 24.83], [-0.97, 4.34, 24.0], [-4.49, 5.57, 24.08], [-2.73, 4.95, 24.0], [-5.19, 7.29, 24.02], [-1.91, 1.94, 23.11], [-2.11, 6.52, 23.25], [-2.87, 4.23, 22.28], [-4.43, 7.56, 22.39], [-5.35, 5.4, 21.8], [-0.52, 5.33, 21.42], [-3.99, 9.14, 21.55], [-1.45, 6.89, 21.53], [-3.01, 6.19, 20.86], [-1.82, 4.02, 19.98], [-4.22, 8.13, 19.97], [-4.44, 4.49, 19.84]], "largest_force_eV_per_A": 0.046}, "notes_on_the_results": {"warnings": ["The joined cell has rearranged, moving an atom of C in Ni₃C by 1.5 Å, and another search could end elsewhere."]}, "run_times": ["structure search with the learned potential PET-MAD and D3 (152 atoms): 273 s on 16 vCPUs (AMD EPYC).", "r²SCAN+rVV10 relaxation of a slab in our DFT code, 7 runs (72 to 152 atoms): 104 to 1,307 s each on 16 vCPUs (Intel Xeon).", "r²SCAN+rVV10 single point of a slab in our DFT code, 3 runs (152 atoms): 353 to 470 s each on 60 vCPUs (Intel Xeon).", "r²SCAN+rVV10 single point of a slab in our DFT code, 4 runs (72 to 80 atoms): 88 to 292 s each on 16 vCPUs (Intel Xeon)."]}